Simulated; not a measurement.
{"series": "A free film of a compound in the phase non-polar orthorhombic (Pbcn) with (100) faces, 6 layers of cations thick, at its crystal's own lattice, with 1 × (O replaced by 2 F) on each face of the cell", "what_changes": "the compound", "about": "These values are gathered from the members' own records, and the series may have further members that aren't given here. A pair of members is compared in the methods that have both. The methods disagree on it if two put it in opposite orders, each by more than any stated margin, and it's otherwise too close to tell if one is within that margin. Signs are counted likewise. A percentage is null where the mean size is within the margin. Agreement between methods doesn't show that they're right.", "quantities": [{"quantity": "the mean surface energy of its two faces, against free HF and H2O at 0 K, in J/m²", "methods_and_checks": ["Single points, in VASP unless another code is named, on r²SCAN+rVV10 structures that the learned potential PET-MAD searched, at 0 K with static nuclei. One-shot HSE06 is HSE06's energy and levels on r²SCAN+rVV10's orbitals, without self-consistency. It hasn't been checked against measurements. A search with twice the effort, from another seed, found a lower form, by over 0.02 J/m², in 3 of 34 films with an ending or moved ions that keep their phase. The largest gain was 0.09 J/m², or 8% of their mean surface energy. The records give the forms so found, but a film with no such start may have missed as much."], "members": [{"member": "HfO2", "note": "It was cut through a plane of cations, which left at least one face grooved or stepped, with its outer plane only partly filled. Its layers here are equal groups of cations in order of their heights as cut, and one may span two planes. It lies on another cut of the crystal than the one that breaks the fewest bonds, on which it ended higher or left its phase. Like films may lie on either cut, and a difference between them can be mainly due to that. The bare film that its change counts from lies on another cut of the crystal, so that change includes rearranging the film from one cut to the other. The bare film that its change counts from is only metastable, 0.37 J/m² over one that has left the phase, in r²SCAN+rVV10.", "r²SCAN+rVV10": 0.609, "r²SCAN": 0.392, "PBEsol": 0.344, "LDA": 0.445, "one-shot HSE06": 0.306, "HSE06": 0.299}, {"member": "ZrO2", "note": "ZrO2's free Pbcn crystal isn't quite a minimum in r²SCAN+rVV10. It was cut through a plane of cations, which left at least one face grooved or stepped, with its outer plane only partly filled. Its layers here are equal groups of cations in order of their heights as cut, and one may span two planes. It lies on another cut of the crystal than the one that breaks the fewest bonds, on which it ended higher or left its phase. Like films may lie on either cut, and a difference between them can be mainly due to that. The bare film that its change counts from lies on another cut of the crystal, so that change includes rearranging the film from one cut to the other. The bare film that its change counts from is only metastable, 0.59 J/m² over one that has left the phase, in r²SCAN+rVV10.", "r²SCAN+rVV10": 0.512, "r²SCAN": 0.317, "PBEsol": 0.273, "LDA": 0.392, "one-shot HSE06": 0.282, "HSE06": 0.273}, {"member": "Hf0.5Zr0.5O2", "note": "It was cut through a plane of cations, which left at least one face grooved or stepped, with its outer plane only partly filled. Its layers here are equal groups of cations in order of their heights as cut, and one may span two planes. It lies on another cut of the crystal than the one that breaks the fewest bonds, on which it ended higher or left its phase. Like films may lie on either cut, and a difference between them can be mainly due to that. The bare film that its change counts from lies on another cut of the crystal, so that change includes rearranging the film from one cut to the other. The bare film that its change counts from is only metastable, 0.41 J/m² over one that has left the phase, in r²SCAN+rVV10.", "r²SCAN+rVV10": 0.561, "r²SCAN": 0.348, "PBEsol": 0.315, "LDA": 0.435, "one-shot HSE06": 0.261, "HSE06": 0.254}], "agreement": {"margin": 0.02, "all methods": {"on_each_member's_sign": {"agree": 3, "disagree": 0}, "on_each_pair's_order": {"agree": 1, "disagree": 1, "too_close_to_tell": 1}}, "r²SCAN against r²SCAN+rVV10": {"on_each_member's_sign": {"agree": 3, "disagree": 0}, "on_each_pair's_order": {"agree": 3, "disagree": 0}, "mean_difference": -0.208, "mean_absolute_difference_as_percent_of_the_mean_size": 37.2, "mean_absolute_difference_in_changes_between_members_as_percent_of_their_mean_size": 22.7}, "PBEsol against r²SCAN+rVV10": {"on_each_member's_sign": {"agree": 3, "disagree": 0}, "on_each_pair's_order": {"agree": 3, "disagree": 0}, "mean_difference": -0.25, "mean_absolute_difference_as_percent_of_the_mean_size": 44.6, "mean_absolute_difference_in_changes_between_members_as_percent_of_their_mean_size": 26.8}, "LDA against r²SCAN+rVV10": {"on_each_member's_sign": {"agree": 3, "disagree": 0}, "on_each_pair's_order": {"agree": 2, "disagree": 0, "too_close_to_tell": 1}, "mean_difference": -0.137, "mean_absolute_difference_as_percent_of_the_mean_size": 24.4, "mean_absolute_difference_in_changes_between_members_as_percent_of_their_mean_size": 45.4}, "one-shot HSE06 against r²SCAN+rVV10": {"on_each_member's_sign": {"agree": 3, "disagree": 0}, "on_each_pair's_order": {"agree": 2, "disagree": 1}, "mean_difference": -0.278, "mean_absolute_difference_as_percent_of_the_mean_size": 49.5, "mean_absolute_difference_in_changes_between_members_as_percent_of_their_mean_size": 75.3}, "HSE06 against r²SCAN+rVV10": {"on_each_member's_sign": {"agree": 3, "disagree": 0}, "on_each_pair's_order": {"agree": 2, "disagree": 0, "too_close_to_tell": 1}, "mean_difference": -0.285, "mean_absolute_difference_as_percent_of_the_mean_size": 50.9, "mean_absolute_difference_in_changes_between_members_as_percent_of_their_mean_size": 73.2}}}, {"quantity": "the film's energy over the compound's usual crystal, against free HF and H2O at 0 K, in meV per cation", "methods_and_checks": ["Single points, in VASP unless another code is named, on r²SCAN+rVV10 structures that the learned potential PET-MAD searched, at 0 K with static nuclei. One-shot HSE06 is HSE06's energy and levels on r²SCAN+rVV10's orbitals, without self-consistency. It hasn't been checked against measurements. A search with twice the effort, from another seed, found a lower form, by over 0.02 J/m², in 3 of 34 films with an ending or moved ions that keep their phase. The largest gain was 0.09 J/m², or 8% of their mean surface energy. The records give the forms so found, but a film with no such start may have missed as much."], "members": [{"member": "HfO2", "note": "It was cut through a plane of cations, which left at least one face grooved or stepped, with its outer plane only partly filled. Its layers here are equal groups of cations in order of their heights as cut, and one may span two planes. It lies on another cut of the crystal than the one that breaks the fewest bonds, on which it ended higher or left its phase. Like films may lie on either cut, and a difference between them can be mainly due to that. The bare film that its change counts from lies on another cut of the crystal, so that change includes rearranging the film from one cut to the other. The bare film that its change counts from is only metastable, 0.37 J/m² over one that has left the phase, in r²SCAN+rVV10.", "r²SCAN+rVV10": 308.7, "r²SCAN": 214.0, "PBEsol": 239.6, "LDA": 322.5, "one-shot HSE06": 160.0, "HSE06": 158.1}, {"member": "ZrO2", "note": "ZrO2's free Pbcn crystal isn't quite a minimum in r²SCAN+rVV10. It was cut through a plane of cations, which left at least one face grooved or stepped, with its outer plane only partly filled. Its layers here are equal groups of cations in order of their heights as cut, and one may span two planes. It lies on another cut of the crystal than the one that breaks the fewest bonds, on which it ended higher or left its phase. Like films may lie on either cut, and a difference between them can be mainly due to that. The bare film that its change counts from lies on another cut of the crystal, so that change includes rearranging the film from one cut to the other. The bare film that its change counts from is only metastable, 0.59 J/m² over one that has left the phase, in r²SCAN+rVV10.", "r²SCAN+rVV10": 297.6, "r²SCAN": 221.8, "PBEsol": 242.3, "LDA": 316.9, "one-shot HSE06": 193.9, "HSE06": 194.7}, {"member": "Hf0.5Zr0.5O2", "note": "It was cut through a plane of cations, which left at least one face grooved or stepped, with its outer plane only partly filled. Its layers here are equal groups of cations in order of their heights as cut, and one may span two planes. It lies on another cut of the crystal than the one that breaks the fewest bonds, on which it ended higher or left its phase. Like films may lie on either cut, and a difference between them can be mainly due to that. The bare film that its change counts from lies on another cut of the crystal, so that change includes rearranging the film from one cut to the other. The bare film that its change counts from is only metastable, 0.41 J/m² over one that has left the phase, in r²SCAN+rVV10.", "r²SCAN+rVV10": 305.1, "r²SCAN": 214.8, "PBEsol": 243.5, "LDA": 328.6, "one-shot HSE06": 162.7, "HSE06": 162.6}], "agreement": {"margin": 3.0, "all methods": {"on_each_member's_sign": {"agree": 3, "disagree": 0}, "on_each_pair's_order": {"agree": 0, "disagree": 3}}, "r²SCAN against r²SCAN+rVV10": {"on_each_member's_sign": {"agree": 3, "disagree": 0}, "on_each_pair's_order": {"agree": 0, "disagree": 2, "too_close_to_tell": 1}, "mean_difference": -86.9, "mean_absolute_difference_as_percent_of_the_mean_size": 28.6, "mean_absolute_difference_in_changes_between_members_as_percent_of_their_mean_size": 170.3}, "PBEsol against r²SCAN+rVV10": {"on_each_member's_sign": {"agree": 3, "disagree": 0}, "on_each_pair's_order": {"agree": 0, "disagree": 1, "too_close_to_tell": 2}, "mean_difference": -62.0, "mean_absolute_difference_as_percent_of_the_mean_size": 20.4, "mean_absolute_difference_in_changes_between_members_as_percent_of_their_mean_size": 124.3}, "LDA against r²SCAN+rVV10": {"on_each_member's_sign": {"agree": 3, "disagree": 0}, "on_each_pair's_order": {"agree": 2, "disagree": 1}, "mean_difference": 18.9, "mean_absolute_difference_as_percent_of_the_mean_size": 6.2, "mean_absolute_difference_in_changes_between_members_as_percent_of_their_mean_size": 87.4}, "one-shot HSE06 against r²SCAN+rVV10": {"on_each_member's_sign": {"agree": 3, "disagree": 0}, "on_each_pair's_order": {"agree": 0, "disagree": 2, "too_close_to_tell": 1}, "mean_difference": -132.0, "mean_absolute_difference_as_percent_of_the_mean_size": 43.3, "mean_absolute_difference_in_changes_between_members_as_percent_of_their_mean_size": 405.4}, "HSE06 against r²SCAN+rVV10": {"on_each_member's_sign": {"agree": 3, "disagree": 0}, "on_each_pair's_order": {"agree": 0, "disagree": 3}, "mean_difference": -132.0, "mean_absolute_difference_as_percent_of_the_mean_size": 43.4, "mean_absolute_difference_in_changes_between_members_as_percent_of_their_mean_size": 429.7}}}, {"quantity": "the film's gap, in eV", "methods_and_checks": ["Single points, in VASP unless another code is named, on r²SCAN+rVV10 structures that the learned potential PET-MAD searched, at 0 K with static nuclei. One-shot HSE06 is HSE06's energy and levels on r²SCAN+rVV10's orbitals, without self-consistency. The crystals' ionisation energies in HSE06, one-shot or self-consistent, against 9 from photoemission on oxides and GaN: 7% off on average (our mark is 10%), and 3 are too large in size; the changes between them are 71% off (mark 50%), and 24 of 27 go the right way. This missed our marks. A search with twice the effort, from another seed, found a lower form, by over 0.02 J/m², in 3 of 34 films with an ending or moved ions that keep their phase. The largest gain was 0.09 J/m², or 8% of their mean surface energy. The records give the forms so found, but a film with no such start may have missed as much. One-shot gaps are wider than self-consistent ones by 10% in TiO2, 32% in CeO2, and within 5% of them in our other compounds that had both."], "members": [{"member": "HfO2", "note": "It was cut through a plane of cations, which left at least one face grooved or stepped, with its outer plane only partly filled. Its layers here are equal groups of cations in order of their heights as cut, and one may span two planes. It lies on another cut of the crystal than the one that breaks the fewest bonds, on which it ended higher or left its phase. Like films may lie on either cut, and a difference between them can be mainly due to that. The bare film that its change counts from lies on another cut of the crystal, so that change includes rearranging the film from one cut to the other. The bare film that its change counts from is only metastable, 0.37 J/m² over one that has left the phase, in r²SCAN+rVV10.", "r²SCAN+rVV10": 5.31, "one-shot HSE06": 6.55, "HSE06": 6.44}, {"member": "ZrO2", "note": "ZrO2's free Pbcn crystal isn't quite a minimum in r²SCAN+rVV10. It was cut through a plane of cations, which left at least one face grooved or stepped, with its outer plane only partly filled. Its layers here are equal groups of cations in order of their heights as cut, and one may span two planes. It lies on another cut of the crystal than the one that breaks the fewest bonds, on which it ended higher or left its phase. Like films may lie on either cut, and a difference between them can be mainly due to that. The bare film that its change counts from lies on another cut of the crystal, so that change includes rearranging the film from one cut to the other. The bare film that its change counts from is only metastable, 0.59 J/m² over one that has left the phase, in r²SCAN+rVV10.", "r²SCAN+rVV10": 4.67, "one-shot HSE06": 5.91, "HSE06": 5.81}, {"member": "Hf0.5Zr0.5O2", "note": "It was cut through a plane of cations, which left at least one face grooved or stepped, with its outer plane only partly filled. Its layers here are equal groups of cations in order of their heights as cut, and one may span two planes. It lies on another cut of the crystal than the one that breaks the fewest bonds, on which it ended higher or left its phase. Like films may lie on either cut, and a difference between them can be mainly due to that. The bare film that its change counts from lies on another cut of the crystal, so that change includes rearranging the film from one cut to the other. The bare film that its change counts from is only metastable, 0.41 J/m² over one that has left the phase, in r²SCAN+rVV10.", "r²SCAN+rVV10": 5.15, "one-shot HSE06": 6.39, "HSE06": 6.29}], "agreement": {"margin": 0.05, "all methods": {"on_each_member's_sign": {"agree": 3, "disagree": 0}, "on_each_pair's_order": {"agree": 3, "disagree": 0}}, "one-shot HSE06 against r²SCAN+rVV10": {"on_each_member's_sign": {"agree": 3, "disagree": 0}, "on_each_pair's_order": {"agree": 3, "disagree": 0}, "mean_difference": 1.24, "mean_absolute_difference_as_percent_of_the_mean_size": 24.6, "mean_absolute_difference_in_changes_between_members_as_percent_of_their_mean_size": 0.0}, "HSE06 against r²SCAN+rVV10": {"on_each_member's_sign": {"agree": 3, "disagree": 0}, "on_each_pair's_order": {"agree": 3, "disagree": 0}, "mean_difference": 1.14, "mean_absolute_difference_as_percent_of_the_mean_size": 22.5, "mean_absolute_difference_in_changes_between_members_as_percent_of_their_mean_size": 1.6}}}, {"quantity": "the crystal's ionisation energy through the film's faces, as their mean, in eV", "methods_and_checks": ["Single points, in VASP unless another code is named, on r²SCAN+rVV10 structures that the learned potential PET-MAD searched, at 0 K with static nuclei. One-shot HSE06 is HSE06's energy and levels on r²SCAN+rVV10's orbitals, without self-consistency. The crystals' ionisation energies in HSE06, one-shot or self-consistent, against 9 from photoemission on oxides and GaN: 7% off on average (our mark is 10%), and 3 are too large in size; the changes between them are 71% off (mark 50%), and 24 of 27 go the right way. This missed our marks. A search with twice the effort, from another seed, found a lower form, by over 0.02 J/m², in 3 of 34 films with an ending or moved ions that keep their phase. The largest gain was 0.09 J/m², or 8% of their mean surface energy. The records give the forms so found, but a film with no such start may have missed as much. One-shot gaps are wider than self-consistent ones by 10% in TiO2, 32% in CeO2, and within 5% of them in our other compounds that had both."], "members": [{"member": "HfO2", "note": "It was cut through a plane of cations, which left at least one face grooved or stepped, with its outer plane only partly filled. Its layers here are equal groups of cations in order of their heights as cut, and one may span two planes. It lies on another cut of the crystal than the one that breaks the fewest bonds, on which it ended higher or left its phase. Like films may lie on either cut, and a difference between them can be mainly due to that. The bare film that its change counts from lies on another cut of the crystal, so that change includes rearranging the film from one cut to the other. The bare film that its change counts from is only metastable, 0.37 J/m² over one that has left the phase, in r²SCAN+rVV10.", "r²SCAN+rVV10": 8.87, "one-shot HSE06": 9.6, "HSE06": 9.68}, {"member": "ZrO2", "note": "ZrO2's free Pbcn crystal isn't quite a minimum in r²SCAN+rVV10. It was cut through a plane of cations, which left at least one face grooved or stepped, with its outer plane only partly filled. Its layers here are equal groups of cations in order of their heights as cut, and one may span two planes. It lies on another cut of the crystal than the one that breaks the fewest bonds, on which it ended higher or left its phase. Like films may lie on either cut, and a difference between them can be mainly due to that. The bare film that its change counts from lies on another cut of the crystal, so that change includes rearranging the film from one cut to the other. The bare film that its change counts from is only metastable, 0.59 J/m² over one that has left the phase, in r²SCAN+rVV10.", "r²SCAN+rVV10": 8.68, "one-shot HSE06": 9.44, "HSE06": 9.51}, {"member": "Hf0.5Zr0.5O2", "note": "It was cut through a plane of cations, which left at least one face grooved or stepped, with its outer plane only partly filled. Its layers here are equal groups of cations in order of their heights as cut, and one may span two planes. It lies on another cut of the crystal than the one that breaks the fewest bonds, on which it ended higher or left its phase. Like films may lie on either cut, and a difference between them can be mainly due to that. The bare film that its change counts from lies on another cut of the crystal, so that change includes rearranging the film from one cut to the other. The bare film that its change counts from is only metastable, 0.41 J/m² over one that has left the phase, in r²SCAN+rVV10.", "r²SCAN+rVV10": 8.86, "one-shot HSE06": 9.61, "HSE06": 9.69}], "agreement": {"margin": 0.05, "all methods": {"on_each_member's_sign": {"agree": 3, "disagree": 0}, "on_each_pair's_order": {"agree": 2, "disagree": 0, "too_close_to_tell": 1}}, "one-shot HSE06 against r²SCAN+rVV10": {"on_each_member's_sign": {"agree": 3, "disagree": 0}, "on_each_pair's_order": {"agree": 2, "disagree": 0, "too_close_to_tell": 1}, "mean_difference": 0.747, "mean_absolute_difference_as_percent_of_the_mean_size": 8.5, "mean_absolute_difference_in_changes_between_members_as_percent_of_their_mean_size": 15.8}, "HSE06 against r²SCAN+rVV10": {"on_each_member's_sign": {"agree": 3, "disagree": 0}, "on_each_pair's_order": {"agree": 2, "disagree": 0, "too_close_to_tell": 1}, "mean_difference": 0.823, "mean_absolute_difference_as_percent_of_the_mean_size": 9.4, "mean_absolute_difference_in_changes_between_members_as_percent_of_their_mean_size": 10.5}}}, {"quantity": "the energy of the change from the bare film, against free HF and H2O at 0 K, in eV for each (O replaced by 2 F)", "methods_and_checks": ["Single points, in VASP unless another code is named, on r²SCAN+rVV10 structures that the learned potential PET-MAD searched, at 0 K with static nuclei. One-shot HSE06 is HSE06's energy and levels on r²SCAN+rVV10's orbitals, without self-consistency. It hasn't been checked against measurements. A search with twice the effort, from another seed, found a lower form, by over 0.02 J/m², in 3 of 34 films with an ending or moved ions that keep their phase. The largest gain was 0.09 J/m², or 8% of their mean surface energy. The records give the forms so found, but a film with no such start may have missed as much."], "members": [{"member": "HfO2", "note": "It was cut through a plane of cations, which left at least one face grooved or stepped, with its outer plane only partly filled. Its layers here are equal groups of cations in order of their heights as cut, and one may span two planes. It lies on another cut of the crystal than the one that breaks the fewest bonds, on which it ended higher or left its phase. Like films may lie on either cut, and a difference between them can be mainly due to that. The bare film that its change counts from lies on another cut of the crystal, so that change includes rearranging the film from one cut to the other. The bare film that its change counts from is only metastable, 0.37 J/m² over one that has left the phase, in r²SCAN+rVV10.", "r²SCAN+rVV10": -3.222, "r²SCAN": -3.195, "PBEsol": -2.942, "LDA": -3.115, "one-shot HSE06": -3.045, "HSE06": -3.043}, {"member": "ZrO2", "note": "ZrO2's free Pbcn crystal isn't quite a minimum in r²SCAN+rVV10. It was cut through a plane of cations, which left at least one face grooved or stepped, with its outer plane only partly filled. Its layers here are equal groups of cations in order of their heights as cut, and one may span two planes. It lies on another cut of the crystal than the one that breaks the fewest bonds, on which it ended higher or left its phase. Like films may lie on either cut, and a difference between them can be mainly due to that. The bare film that its change counts from lies on another cut of the crystal, so that change includes rearranging the film from one cut to the other. The bare film that its change counts from is only metastable, 0.59 J/m² over one that has left the phase, in r²SCAN+rVV10.", "r²SCAN+rVV10": -3.181, "r²SCAN": -3.149, "PBEsol": -2.935, "LDA": -3.164, "one-shot HSE06": -3.145, "HSE06": -3.141}, {"member": "Hf0.5Zr0.5O2", "note": "It was cut through a plane of cations, which left at least one face grooved or stepped, with its outer plane only partly filled. Its layers here are equal groups of cations in order of their heights as cut, and one may span two planes. It lies on another cut of the crystal than the one that breaks the fewest bonds, on which it ended higher or left its phase. Like films may lie on either cut, and a difference between them can be mainly due to that. The bare film that its change counts from lies on another cut of the crystal, so that change includes rearranging the film from one cut to the other. The bare film that its change counts from is only metastable, 0.41 J/m² over one that has left the phase, in r²SCAN+rVV10.", "r²SCAN+rVV10": -3.141, "r²SCAN": -3.123, "PBEsol": -2.857, "LDA": -3.006, "one-shot HSE06": -3.009, "HSE06": -3.01}], "agreement": {"margin": 0.03, "all methods": {"on_each_member's_sign": {"agree": 3, "disagree": 0}, "on_each_pair's_order": {"agree": 1, "disagree": 1, "too_close_to_tell": 1}}, "r²SCAN against r²SCAN+rVV10": {"on_each_member's_sign": {"agree": 3, "disagree": 0}, "on_each_pair's_order": {"agree": 2, "disagree": 0, "too_close_to_tell": 1}, "mean_difference": 0.0257, "mean_absolute_difference_as_percent_of_the_mean_size": 0.8, "mean_absolute_difference_in_changes_between_members_as_percent_of_their_mean_size": 17.3}, "PBEsol against r²SCAN+rVV10": {"on_each_member's_sign": {"agree": 3, "disagree": 0}, "on_each_pair's_order": {"agree": 2, "disagree": 0, "too_close_to_tell": 1}, "mean_difference": 0.27, "mean_absolute_difference_as_percent_of_the_mean_size": 8.5, "mean_absolute_difference_in_changes_between_members_as_percent_of_their_mean_size": 46.9}, "LDA against r²SCAN+rVV10": {"on_each_member's_sign": {"agree": 3, "disagree": 0}, "on_each_pair's_order": {"agree": 2, "disagree": 1}, "mean_difference": 0.0863, "mean_absolute_difference_as_percent_of_the_mean_size": 2.7, "mean_absolute_difference_in_changes_between_members_as_percent_of_their_mean_size": 145.7}, "one-shot HSE06 against r²SCAN+rVV10": {"on_each_member's_sign": {"agree": 3, "disagree": 0}, "on_each_pair's_order": {"agree": 2, "disagree": 1}, "mean_difference": 0.115, "mean_absolute_difference_as_percent_of_the_mean_size": 3.6, "mean_absolute_difference_in_changes_between_members_as_percent_of_their_mean_size": 174.1}, "HSE06 against r²SCAN+rVV10": {"on_each_member's_sign": {"agree": 3, "disagree": 0}, "on_each_pair's_order": {"agree": 2, "disagree": 1}, "mean_difference": 0.117, "mean_absolute_difference_as_percent_of_the_mean_size": 3.7, "mean_absolute_difference_in_changes_between_members_as_percent_of_their_mean_size": 171.6}}}, {"quantity": "the mean surface stress, in N/m", "methods_and_checks": ["Single points, in VASP unless another code is named, on r²SCAN+rVV10 structures that the learned potential PET-MAD searched, at 0 K with static nuclei. One-shot HSE06 is HSE06's energy and levels on r²SCAN+rVV10's orbitals, without self-consistency. It hasn't been checked against measurements. A search with twice the effort, from another seed, found a lower form, by over 0.02 J/m², in 3 of 34 films with an ending or moved ions that keep their phase. The largest gain was 0.09 J/m², or 8% of their mean surface energy. The records give the forms so found, but a film with no such start may have missed as much."], "members": [{"member": "HfO2", "note": "It was cut through a plane of cations, which left at least one face grooved or stepped, with its outer plane only partly filled. Its layers here are equal groups of cations in order of their heights as cut, and one may span two planes. It lies on another cut of the crystal than the one that breaks the fewest bonds, on which it ended higher or left its phase. Like films may lie on either cut, and a difference between them can be mainly due to that. The bare film that its change counts from lies on another cut of the crystal, so that change includes rearranging the film from one cut to the other. The bare film that its change counts from is only metastable, 0.37 J/m² over one that has left the phase, in r²SCAN+rVV10.", "r²SCAN+rVV10": -1.64}, {"member": "ZrO2", "note": "ZrO2's free Pbcn crystal isn't quite a minimum in r²SCAN+rVV10. It was cut through a plane of cations, which left at least one face grooved or stepped, with its outer plane only partly filled. Its layers here are equal groups of cations in order of their heights as cut, and one may span two planes. It lies on another cut of the crystal than the one that breaks the fewest bonds, on which it ended higher or left its phase. Like films may lie on either cut, and a difference between them can be mainly due to that. The bare film that its change counts from lies on another cut of the crystal, so that change includes rearranging the film from one cut to the other. The bare film that its change counts from is only metastable, 0.59 J/m² over one that has left the phase, in r²SCAN+rVV10.", "r²SCAN+rVV10": 1.33}, {"member": "Hf0.5Zr0.5O2", "note": "It was cut through a plane of cations, which left at least one face grooved or stepped, with its outer plane only partly filled. Its layers here are equal groups of cations in order of their heights as cut, and one may span two planes. It lies on another cut of the crystal than the one that breaks the fewest bonds, on which it ended higher or left its phase. Like films may lie on either cut, and a difference between them can be mainly due to that. The bare film that its change counts from lies on another cut of the crystal, so that change includes rearranging the film from one cut to the other. The bare film that its change counts from is only metastable, 0.41 J/m² over one that has left the phase, in r²SCAN+rVV10.", "r²SCAN+rVV10": -1.62}]}]}